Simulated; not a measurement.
{"formula": "La6Au2C", "space_group": "P2_1/c", "property": "orbital make-up of the electronic states", "method": {"name": "r²SCAN, with Löwdin's projections of the states", "program": "our DFT code", "known_error": "In our tests on 61 crystals, our DFT code and VASP agreed within 0.05 eV on a centre and 1 point on a share nine times in ten, but another choice of orbitals often changes a share by 10 to 60% of itself, and typically moves a centre by 0.1 eV, or by 0.3 for an early metal's d and 0.7 for a metal's p."}, "notes": ["Our DFT code projects the states on free atoms' orbitals, made orthogonal by Löwdin's method, and our own script averages over energy, so counts and shares are approximate.", "A shell's centre is the mean energy of the middle 80% of its filled states, over all its element's atoms, and its marks are the means around their 10% and 90% points. Its count includes its share of the bonds, so a formally empty shell has one too.", "Energies are from the Fermi level, and states are counted down to −12 eV, or −17 for La 5d and C 2p. A shell may have gaps between its marks, so its centre is a mean and needn't be a level. Weight in a distant band can pull a mark far out, and the centre too.", "Densities of states are of both spins, and are converged to about 5%, except beside narrow peaks and in dips. Those at the Fermi level are averaged over about 0.1 eV, so beside a steep edge they take in its tail.", "The rest of the states lies in shells that aren't named, such as most elements' outer s, or in no orbital, as between the atoms. Most metals' empty p shells aren't projected on, so their neighbours' counts and shares take in part of that weight.", "The d shell of La is wide enough to take in part of the neighbours' states, so its weight in the filled states and at the Fermi level can be too high.", "The f shell of La is empty in the free atom, so its count is mixed in from other states, and its weight in the filled states and at the Fermi level depends much on the projection.", "These states are calculated without spin–orbit coupling, which would split Au 5d."], "values": {"filled_shells": {"La 5d": {"electrons_per_atom": 2.1, "centre_eV": -1.5, "lower_mark_eV": null, "upper_mark_eV": -0.2}, "La 4f": {"electrons_per_atom": 0.1, "centre_eV": -1.56, "lower_mark_eV": -5.2, "upper_mark_eV": -0.2}, "Au 5d": {"electrons_per_atom": 9.5, "centre_eV": -4.96, "lower_mark_eV": -5.1, "upper_mark_eV": -4.8}, "C 2p": {"electrons_per_atom": 3.0, "centre_eV": -2.08, "lower_mark_eV": -2.4, "upper_mark_eV": -0.8}}, "states_at_the_fermi_level_per_eV_per_atom": 0.87, "mean_states_per_eV_per_atom_in_ranges_from_the_fermi_level": {"−1.5 to 0 eV": 0.87, "−0.3 to 0 eV": 1.08, "0 to 0.3 eV": 0.82, "0 to 1.5 eV": 1.26}, "shares_at_the_fermi_level_percent": {"La 5d": 72, "La 4f": 7, "C 2p": 3, "Au 5d": 2, "the rest": 17}, "states_at_the_fermi_level_per_eV_per_atom_of_its_element": {"La 5d": 0.94, "La 4f": 0.089, "Au 5d": 0.061, "C 2p": 0.21}}, "structure": {"cell": {"a": 6.957, "b": 7.503, "c": 12.425, "beta": 122.93}, "sites": [["La", "4e", 0.1194, 0.027, 0.2383], ["La", "4e", 0.2315, 0.7023, 0.0553], ["La", "4e", 0.3594, 0.1828, 0.0562], ["Au", "4e", 0.3016, 0.0908, 0.7521], ["C", "2a", 0, 0, 0]], "relaxed_in": "r²SCAN", "starting_structure": "a calculated one from the Alexandria database"}, "ground_state": {"method": "r²SCAN", "program": "our DFT code", "energy_above_hull_meV_per_atom": 4, "magnetic_order": "none"}, "notes_on_the_results": {"notes": ["Part of La 5d lies far down, among the s bands, which pull its lower mark down to −5.1 eV, so that isn't given as a value.", "Within 1.5 eV of the Fermi level the density of states, per eV and atom and averaged over about 0.1 eV, is highest (1.64) at +0.80 eV. Within 1.5 eV of the Fermi level it is lowest (0.24) at the lower end of that range."]}, "run_times": {"this_property": ["Our DFT code, r²SCAN single point with density of states (18 atoms, 100 k-points, 630-point k-mesh for the density of states): 2.5 min on 16 vCPUs (AMD EPYC)."]}}